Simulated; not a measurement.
{"formula": "Cu2Zn(SO3)2·2H2O", "space_group": "P2_1/c", "property": "effective masses", "method": {"name": "r²SCAN without spin–orbit coupling or phonons, as the bare bands' conductivity masses, averaged over each edge's carriers at 300 K", "program": "The DFT code and BoltzTraP2 26.3.1", "known_error": "We have no test on bands as narrow as its holes', whose masses depend strongly on the functional, and whose real carriers often hop as small polarons, while in our tests the electrons' masses of 12 semiconductors were 8% off HSE06's."}, "notes": ["A carrier's mass is the harmonic mean over directions.", "The distance to the next band is the least at one k-point, among the states within 0.1 eV of the edge.", "Coordinates of k are in the reciprocal axes of the conventional cell.", "The remaining notes are on the crystal's structure and ground state.", "r²SCAN binds monovalent Cu in oxides too weakly against divalent Cu and the metal, by about 0.1 eV for each Cu atom in our test against measurement. So it makes Cu₂O unstable against CuO and Cu, though the real one is stable.", "r²SCAN puts Cu's and Ag's filled d levels too high, so such a compound's gap is typically 0.8 to 1.5 eV too narrow, and can close."], "caution": "Some of these results are doubtful; see the notes after them.", "structure": {"cell": {"a": 5.607, "b": 7.781, "c": 9.621, "beta": 123.03}, "sites": [["Cu", "4e", 0.1924, 0.1202, 0.4521], ["Zn", "2a", 0, 0, 0], ["H", "4e", 0.504, 0.6109, 0.6253], ["H", "4e", 0.4757, 0.5873, 0.3545], ["S", "4e", 0.1274, 0.632, 0.8644], ["O", "4e", 0.0404, 0.242, 0.5851], ["O", "4e", 0.0491, 0.1424, 0.825], ["O", "4e", 0.3999, 0.731, 0.9244], ["O", "4e", 0.4302, 0.5147, 0.6551]], "relaxed_in": "r²SCAN", "starting_structure": "a measured one from the Crystallography Open Database"}, "values": {"electron_mass_mₑ": 1.3, "electron_masses_by_direction_mₑ": {"at 15° from the normal to the bc plane": 1.1, "along b": 1.2, "at 15° from c": 1.7}, "electron_density_of_states_mass_mₑ": 2.1, "effective_density_of_conduction_states_at_300_K_per_cm3": 7.7e+19, "conduction_bottom_at": "zone-boundary point k = (0, 0.5, 0.5)", "distance_to_the_next_conduction_band_eV": 0.0, "hole_mass_mₑ": 14, "hole_masses_by_direction_mₑ": {"at 7° from a": 7.2, "along b": 22, "at 7° from the normal to the ab plane": 47}, "hole_density_of_states_mass_mₑ": 19, "effective_density_of_valence_states_at_300_K_per_cm3": 2e+21, "valence_top_at": "near k = (0.5, 0, −0.33)", "distance_to_the_next_valence_band_eV": 0.0}, "ground_state": {"method": "r²SCAN", "program": "dft", "energy_above_hull_meV_per_atom": 89, "magnetic_order": "none"}, "notes_on_the_results": {"notes": ["Two bands meet at the conduction bottom, to within 5 meV.", "HSE06 puts the valence top at zone-boundary point k = (0.5, 0.5, −0.5), so the holes' masses may differ from these."]}, "run_times": {"this_property": ["r²SCAN single point with band energies, 5 runs (34 atoms, 24 k-points): from 15 s (bands at 52 k-points) to 29 s (bands at 320 k-points) on 16 vCPUs, summing to 2.1 min.", "r²SCAN single point with band energies (34 atoms, 24 k-points, bands at 1 k-point): 16 s on 4 vCPUs (AMD EPYC).", "BoltzTraP2, band interpolation and Boltzmann transport (34 atoms, 13 bands, 558 irreducible k-points): 7 s on 4 vCPUs (AMD EPYC).", "Together these used 35 vCPU-minutes."]}}